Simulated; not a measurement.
{"formula": "V5Ga", "space_group": "Cmmm", "property": "magnetic ordering temperature, exchange couplings and magnons", "method": {"name": "r²SCAN linear response, with a classical Monte Carlo", "program": "The DFT code and UppASD 6.0.2"}, "notes": ["The spins are turned slightly, with all the electrons free to relax, and the energy is mapped on E = −Σ J e·e over pairs of unit vectors, so a positive J favours parallel spins.", "The Curie–Weiss temperature is much rougher than an ordering temperature, and can have the wrong sign where couplings compete.", "A coupling's neighbours are the number of such pairs that an atom of its first site has, on average.", "An element's sites are numbered as they come in the structure.", "The remaining notes are on the crystal's structure and ground state.", "r²SCAN can give a metal moments that are too large, or that the real one lacks, and can choose the wrong order."], "caution": "Some of these results are doubtful; see the notes after them.", "structure": {"cell": {"a": 4.26, "b": 12.501, "c": 3.088}, "sites": [["V", "2a", 0, 0, 0], ["V", "4i", 0, 0.3246, 0], ["V", "4j", 0, 0.1624, 0.5], ["Ga", "2c", 0.5, 0, 0.5]], "relaxed_in": "r²SCAN", "starting_structure": "a calculated one from the Alexandria database"}, "values": {"neel_temperature_K": 594, "mean_field_temperature_K": 761, "curie_weiss_temperature_K": -416, "model_keeps_the_order": true, "magnon_bandwidth_meV": 431, "fastest_magnon_speed_km_per_s": 100, "mean_spins_by_hirshfeld_partitioning_μB": {"V1": 1.41, "V2": 1.18}, "chief_couplings": [{"pair": "V2–V2", "distance_Å": 2.83, "neighbours": 2, "spins": "opposed", "J_meV": -25.1}, {"pair": "V2–V2", "distance_Å": 3.09, "neighbours": 2, "spins": "opposed", "J_meV": -4.2}, {"pair": "V2–V2", "distance_Å": 4.19, "neighbours": 4, "spins": "parallel", "J_meV": 7.9}, {"pair": "V1–V2", "distance_Å": 3.06, "neighbours": 4, "spins": "opposed", "J_meV": -11.3}, {"pair": "V1–V2", "distance_Å": 4.06, "neighbours": 2, "spins": "parallel", "J_meV": 25.2}, {"pair": "V1–V2", "distance_Å": 4.35, "neighbours": 8, "spins": "parallel", "J_meV": 6.8}, {"pair": "V1–V2", "distance_Å": 5.1, "neighbours": 4, "spins": "opposed", "J_meV": -8.1}, {"pair": "V1–V1", "distance_Å": 3.09, "neighbours": 2, "spins": "opposed", "J_meV": -6.9}, {"pair": "V1–V1", "distance_Å": 6.18, "neighbours": 2, "spins": "parallel", "J_meV": -10.5}]}, "ground_state": {"method": "r²SCAN", "program": "dft", "energy_above_hull_meV_per_atom": 25, "magnetic_order": "antiferromagnetic"}, "notes_on_the_results": {"notes": ["The state that began with all its spins parallel has lost its moments, and lies 30 meV per spin above this order in r²SCAN, which is far less than parallel spins do in the model. So its spins don't follow the model, and none of these values can be relied on.", "In this calculation it is a metal. The spins of V1 and V2 are given the atoms' own moments, by Hirshfeld's partitioning, since the DFT code's figure for the moment that turns with each is much smaller, or of the other sign. The magnons depend on that choice, and are rough.", "All of one atom's couplings add up to: V1 +199, V2 +196 meV. In such a sum each counts as positive where it favours this order. The model fades them out between 12 and 24 Å, and each sum is of the faded ones, though the chief couplings are given whole. In the model, parallel spins lie 152 meV per spin above this order, with the structure held.", "This order isn't quite stable in the model, but cooling it in UppASD finds nothing that is lower by a thousandth of its energy.", "In one direction its order has next to no stiffness, since its layers or chains are hardly coupled or since couplings cancel, and a lone layer or chain of such spins never quite orders. So the Monte Carlo's figure is only an estimate: the temperature at which the order spreads across the finite sample that was simulated, or across one of its layers. Whether and where the real crystal orders would depend on its anisotropy and on quantum fluctuations, which are left out. Couplings that oppose this order cancel 39% of those that favour it. The Monte Carlo's figure is sensitive to errors in that share.", "The magnons are from linear spin-wave theory without anisotropy. The long waves' speed in the slowest direction couldn't be settled. The higher magnons would be broadened by the electrons' spin flips.", "The response is on a k-mesh of 576 points, with a smearing of 0.1 eV.", "A metal's distant couplings converge slowly. In our test on 142 metals of up to 16 atoms, by the force theorem, a k-mesh 1.5 times as fine, with the couplings faded out by 36 Å, changed the mean-field temperature by a median 1%. It changed those stiffnesses and magnon speeds that we would give as values by a median 3%, and one in ten by over 14%, and it reversed the order's stability against small turns in 9 of the metals."]}, "run_times": {"this_property": ["r²SCAN single point (12 atoms, 120 k-points, spin-polarised, light settings): 16 s on 4 vCPUs (AMD EPYC).", "r²SCAN single point with exchange couplings (12 atoms, 576 k-points, spin-polarised): 25 min on 16 vCPUs (Intel Xeon).", "UppASD, classical Heisenberg Monte Carlo temperature scan with the model's ground state and spin waves (6 spins and 6,326 couplings per cell, supercells of some thousands of spins): 11 min on 4 vCPUs (AMD EPYC).", "Together these used 7.5 vCPU-hours."]}}